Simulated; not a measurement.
{"formula": "LaPdSn2", "space_group": "Cmcm", "property": "thermal expansion", "method": {"name": "harmonic phonons by finite displacements in r²SCAN", "program": "Our DFT code for the forces and phonopy 4.13 for the interpolation, with our own scripts for the force constants and sums", "known_error": "In our tests of r²SCAN, 11 of 136 crystals with a measured structure had an imaginary mode, and in 7 crystals whose lowest mode was at 20i to 73i cm⁻¹, VASP's lay within 9 cm⁻¹ of it."}, "notes": ["The electrons are smeared by 0.15 eV, which weakens any anomaly that comes from the Fermi surface.", "In a metal an imaginary mode can depend on the functional: in our test on a compound without moments, one of about 70i cm⁻¹ in r²SCAN was a real 75 in PBEsol.", "The k-points can move a metal's low modes far: in our tests a denser mesh raised one by half in one metal, and made a large imaginary one real in another.", "Wavevectors q are in the reciprocal axes of the conventional cell. After ≡ comes the shortest equivalent one.", "The values leave out spin–orbit coupling."], "structure": {"cell": {"a": 4.55, "b": 19.174, "c": 4.653}, "sites": [["La", "4c", 0, 0.1086, 0.25], ["Pd", "4c", 0, 0.3229, 0.25], ["Sn", "4c", 0, 0.4583, 0.25], ["Sn", "4c", 0, 0.7484, 0.25]], "relaxed_in": "r²SCAN", "starting_structure": "a calculated one from the Materials Project"}, "values": {"mean_linear_expansion_at_300_K_1e-6_per_K": null}, "ground_state": {"method": "r²SCAN", "program": "our DFT code", "energy_above_hull_meV_per_atom": 0, "magnetic_order": "none"}, "notes_on_the_results": {"notes": ["No expansion was calculated, since the quasi-harmonic approximation needs every phonon to be real.", "There are imaginary modes at 2 of the 6 wavevectors that were calculated. The lowest calculated mode is 12i cm⁻¹ at the zone-boundary point q = (1, 0, 0) ≡ (0, 1, 0). It has 83% of its kinetic energy on Sn and 16% on La, and moves the atoms mostly along a. Sn moves furthest. So the crystal, as calculated, would probably distort at 0 K, unless zero-point motion prevents it. Heat can make such a structure stable, which harmonic phonons can't show."]}, "run_times": {"this_property": ["Our DFT code, r²SCAN single point, 48 runs: from 16 s (8 atoms, 1,280 k-points) to 2.6 min (16 atoms, 640 k-points) on 16 vCPUs, summing to 47 min.", "phonopy, phonon spectrum and thermal properties from given force constants (8 atoms): 2 s on 4 vCPUs (AMD EPYC).", "phonopy, phonon density of states from given force constants (8 atoms): 2 s on 4 vCPUs (AMD EPYC).", "Together these used 13 vCPU-hours."]}}